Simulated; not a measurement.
{"material": "Im-3m Nb(100) on I4/mmm TiGa₃(112)", "family": "joints between two conductors", "design": {"substrate": "TiGa3", "film": "Nb", "fit": 1}, "method": "One abrupt interface between two stoichiometric slabs in vacuum, at 0 K, with the film strained to the substrate. Indices are on the axes of each space group's standard setting. Each crystal was relaxed beforehand in r²SCAN+rVV10 in VASP. The learned potential PET-MAD ranked its faces and endings, and with D3 chose the arrangement, and but for magnetic metals and some other magnets set the film's thinning and inner displacements and each slab's far face, which DFT holds as they are. r²SCAN+rVV10 in our DFT code (PAW, 480 eV, dipole correction) relaxed up to 6 Å on each side of the interface, and the same atoms of each slab alone, for up to three pairs of endings. The values are those of the pair with the highest work of separation less the cost of its two cuts, which is the potential's less what the bare slabs gain in DFT.", "check_against_measurements": {"summary": "The works were compared with published values for 30 pairs. The 6 pairs of solid elements, whose values rest on estimated surface energies, were 0.27 J/m² off (root mean square), but the 24 of a metal on a carbide, nitride or boride, mostly measured as liquid drops and then raised by 28% (the median by which the solid metals' calculated surface energies exceed their liquids' measured surface tensions), were 1.3 J/m² too high on average, and their differences hardly beat predicting none (1.15 against 1.26 J/m²). The work functions of 41 faces, nearly all of elements, were 0.31 eV off, and 0.11 eV too low on average. Works between other compounds, and the distance, are unchecked. About a fifth of the library was added after this comparison: most of its magnets, ordered alloys and semimetals, every crystal of over 24 atoms, and those with Pr, Nd or a noble gas.", "properties": {"work of separation": {"bar": "missed, with an error in a change of 1.18 J/m², against a bar of 0.45 and 1.44 for predicting no change", "least_change_taken_as_resolved": "1.45 J/m²"}, "contact potential": {"bar": "missed, with an error in a change of 0.41 eV, against a bar of 0.30 and 0.82 for predicting no change", "least_change_taken_as_resolved": "0.45 eV"}}}, "warnings": ["Nothing tests how far the two crystals would react in time, or whether this interface could be grown. Other faces, endings or oxygen contents can give very different values."], "caution": "Some of these results are doubtful; see the notes after them.", "substrate": {"formula": "TiGa3", "space_group": "I4/mmm", "lattice_lengths_A": [3.751, 3.751, 8.709], "face": "(112)", "cells_in_the_ending": 1, "outer_planes_before_relaxing": "TiGa₃, TiGa₃ at 2.3 Å", "on_the_relaxed_bare_face": "each element's outermost atom lies at a depth of 0.0 Å for Ga and 0.4 Å for Ti", "bare_work_function_eV": 4.16}, "film": {"formula": "Nb", "space_group": "Im-3m", "lattice_lengths_A": [3.294, 3.294, 3.294], "face": "(100)", "cells_in_the_ending": 1, "outer_planes_before_relaxing": "Nb, Nb at 1.6 Å", "note": "The lattice lengths are the unstrained crystal's, and the bare levels the strained film's.", "bare_work_function_eV": 3.66}, "fit": "5 cells of Nb(100) on 2 of TiGa₃(112), with [012] along [1-31], in 54.1 Å² and 83 atoms; the film is strained by +1.8% and −2.1% in the plane and +0.3% along its normal", "values": {"work_of_separation_J_per_m2": 3.4, "shortest_distance_across_A": 2.56, "contact_potential_eV": -0.5}, "standard_errors": {}, "definitions": {"work_of_separation_J_per_m2": "The energy to part the interface into two relaxed slabs, with the film still strained.", "shortest_distance_across_A": "The shortest distance between an atom of the substrate and one of the film.", "contact_potential_eV": "The film's work function less the substrate's, on the bare faces that join."}, "search": ["the learned potential PET-MAD, with D3's dispersion, relaxed 32 placings, and has a work of separation of 3.60 J/m² for this one", "TiGa₃ ends, before relaxing and in one cell of its face, in TiGa₃, TiGa₃ at 2.3 Å"], "other_endings": [], "bonding": "shortest distance across 2.56 Å (Nb–Ga, the film's atom first); contacts within 1.17 times their covalent radii and 0.7 Å of both atoms' shortest: Nb–Ga 31.4 per nm² at 2.56–3.34 Å, Nb–Ti 7.4 per nm² at 2.69–3.12 Å", "structure": {"cell_A": [[5.098, 5.304, 0.0], [-5.098, 5.304, 0.0], [0.0, 0.0, 38.4]], "symbols": "Ti Ga Ga Ga Ti Ga Ga Ga Ti Ga Ga Ga Ti Ga Ga Ga Ti Ga Ga Ga Ti Ga Ga Ga Ti Ga Ga Ga Ti Ga Ga Ga Ti Ga Ga Ga Ti Ga Ga Ga Ti Ga Ga Ga Ti Ga Ga Ga Nb Nb Nb Nb Nb Nb Nb Nb Nb Nb Nb Nb Nb Nb Nb Nb Nb Nb Nb Nb Nb Nb Nb Nb Nb Nb Nb Nb Nb Nb Nb Nb Nb Nb Nb", "substrate_atoms": 48, "positions_from_the_learned_potential_A": [[-1.78, 7.95, 7.78], [-2.1, 5.3, 7.48], [0.69, 1.39, 7.61], [0.69, 3.91, 7.62], [-0.47, 5.3, 9.8], [-0.39, 7.95, 9.94], [2.12, 3.98, 9.89], [-2.98, 6.63, 9.89], [0.96, 2.65, 12.15], [-4.14, 5.3, 12.15], [-1.59, 6.63, 12.15], [3.51, 3.98, 12.15], [-2.73, 5.3, 14.4], [2.37, 2.65, 14.38], [-0.21, 9.29, 14.38], [-0.18, 6.63, 14.43], [-1.32, 7.96, 16.63], [-1.4, 5.32, 16.73], [-3.84, 6.56, 16.62], [1.23, 3.97, 16.57], [0.0, 10.6, 18.94], [-0.38, 7.92, 19.4], [2.67, 3.93, 18.79], [-2.02, 5.73, 20.15], [-1.78, 2.65, 7.78], [3.0, 5.3, 7.48], [0.69, 6.7, 7.61], [0.69, 9.22, 7.62], [4.63, 5.3, 9.8], [-0.39, 2.65, 9.94], [-2.98, 3.98, 9.89], [2.12, 6.63, 9.89], [0.96, 7.96, 12.15], [0.96, 5.3, 12.15], [3.51, 6.63, 12.15], [-1.59, 3.98, 12.15], [2.36, 5.3, 14.4], [2.32, 7.95, 14.45], [-0.21, 3.99, 14.4], [-0.2, 1.34, 14.43], [-1.33, 2.65, 16.7], [3.71, 5.33, 16.68], [1.18, 6.64, 16.77], [1.12, 9.26, 16.62], [0.17, 5.11, 18.83], [0.52, 2.51, 18.69], [-2.64, 3.87, 18.7], [2.51, 6.64, 19.13], [3.1, 5.22, 30.92], [0.05, 0.98, 29.44], [-0.97, 3.11, 27.78], [0.05, 0.98, 26.11], [-1.01, 3.07, 24.48], [0.05, 0.97, 22.75], [-1.1, 3.08, 20.89], [1.06, 9.46, 30.92], [-1.99, 5.22, 29.44], [-3.01, 7.35, 27.78], [-1.99, 5.23, 26.11], [-3.04, 7.36, 24.43], [-1.98, 5.24, 22.85], [1.77, 2.44, 21.11], [-3.02, 7.34, 30.92], [-0.97, 8.41, 29.44], [3.11, 5.23, 27.78], [-0.97, 8.41, 26.11], [3.17, 5.2, 24.47], [-0.96, 8.32, 22.8], [3.22, 5.04, 21.18], [0.04, 6.28, 30.92], [2.08, 7.35, 29.44], [1.07, 9.47, 27.78], [2.09, 7.35, 26.11], [1.06, 9.48, 24.48], [2.19, 7.34, 22.88], [1.16, 9.37, 21.2], [-0.98, 3.1, 30.92], [1.06, 4.16, 29.44], [0.05, 6.29, 27.78], [1.07, 4.17, 26.11], [0.04, 6.28, 24.47], [1.01, 4.15, 22.91], [0.43, 6.21, 21.28]], "relaxed_positions_A": [[-1.78, 7.95, 7.78], [-2.1, 5.3, 7.48], [0.69, 1.39, 7.61], [0.69, 3.91, 7.62], [-0.47, 5.3, 9.8], [-0.39, 7.95, 9.94], [2.12, 3.98, 9.89], [-2.98, 6.63, 9.89], [0.96, 2.65, 12.15], [-4.14, 5.3, 12.15], [-1.59, 6.63, 12.15], [3.51, 3.98, 12.15], [-2.74, 5.3, 14.4], [2.35, 2.64, 14.4], [-0.2, 9.3, 14.37], [-0.19, 6.62, 14.44], [-1.33, 7.95, 16.66], [-1.45, 5.31, 16.75], [-3.84, 6.57, 16.63], [1.22, 3.98, 16.59], [-0.01, 10.62, 18.96], [-0.39, 7.92, 19.41], [2.67, 3.96, 18.81], [-2.05, 5.74, 20.12], [-1.78, 2.65, 7.78], [3.0, 5.3, 7.48], [0.69, 6.7, 7.61], [0.69, 9.22, 7.62], [4.63, 5.3, 9.8], [-0.39, 2.65, 9.94], [-2.98, 3.98, 9.89], [2.12, 6.63, 9.89], [0.96, 7.96, 12.15], [0.96, 5.3, 12.15], [3.51, 6.63, 12.15], [-1.59, 3.98, 12.15], [2.36, 5.29, 14.39], [2.33, 7.95, 14.45], [-0.21, 3.99, 14.4], [-0.2, 1.34, 14.44], [-1.34, 2.64, 16.75], [3.69, 5.32, 16.68], [1.19, 6.65, 16.78], [1.1, 9.27, 16.62], [0.14, 5.14, 18.83], [0.55, 2.53, 18.72], [-2.68, 3.86, 18.71], [2.47, 6.64, 19.2], [3.11, 5.19, 30.9], [0.05, 0.95, 29.43], [-0.97, 3.08, 27.77], [0.05, 0.96, 26.1], [-0.98, 3.07, 24.49], [0.07, 0.97, 22.78], [-1.08, 3.13, 20.89], [1.07, 9.44, 30.9], [-1.99, 5.2, 29.43], [-3.0, 7.32, 27.77], [-1.99, 5.2, 26.1], [-3.0, 7.34, 24.44], [-1.98, 5.22, 22.86], [1.8, 2.42, 21.15], [-3.01, 7.31, 30.9], [-0.97, 8.38, 29.43], [3.11, 5.2, 27.77], [-0.97, 8.38, 26.1], [3.17, 5.2, 24.47], [-0.92, 8.35, 22.84], [3.27, 5.04, 21.21], [0.05, 6.25, 30.9], [2.09, 7.32, 29.43], [1.07, 9.45, 27.77], [2.09, 7.32, 26.1], [1.1, 9.46, 24.48], [2.23, 7.33, 22.86], [1.17, 9.33, 21.2], [-0.97, 3.07, 30.9], [1.07, 4.14, 29.43], [0.05, 6.26, 27.77], [1.07, 4.14, 26.1], [0.05, 6.27, 24.46], [1.05, 4.15, 22.92], [0.37, 6.18, 21.3]], "largest_force_eV_per_A": 0.031}, "notes_on_the_results": {"warnings": ["The joined cell has rearranged, moving an atom of Ga in TiGa₃ by 1.6 Å, and another search could end elsewhere.", "The crystals have begun to react or mix, and the values include that. These atoms have lost at least half of their shortest bonds to their own crystal, and are bonded to the other: 1 Ga of TiGa₃ (from Ga to Nb)."]}, "run_times": ["structure search with the learned potential PET-MAD and D3 (83 atoms): 101 s on 16 vCPUs (Intel Xeon).", "r²SCAN+rVV10 relaxation of a slab in our DFT code, 3 runs (35 to 83 atoms): 27 to 149 s each on 16 vCPUs (Intel Xeon).", "r²SCAN+rVV10 single point of a slab in our DFT code, 3 runs (35 to 83 atoms): 32 to 156 s each on 16 vCPUs (Intel Xeon)."]}